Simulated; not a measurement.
{"formula": "Ni8Ge2B3", "space_group": "Pmmn", "property": "plasma frequency and Fermi velocity", "method": {"name": "r²SCAN", "program": "The DFT code and BoltzTraP2 26.3.1", "known_error": "In our tests on 28 metals, its plasma frequencies missed the measured ones by 13% in the median and were mostly too high, most of all in the magnets Fe and FeSn, at 1.7 and 2.6 times the measured."}, "notes": ["BoltzTraP2 interpolated the bands from 2475 irreducible k-points. The sums over the Fermi surface are at 300 K, without spin–orbit coupling. The plasma frequency is Drude's, unscreened. All electrons are taken to have one mean free path λ, which isn't calculated. Correlations that make electrons heavier are left out."], "structure": {"origin_choice": 2, "cell": {"a": 2.929, "b": 14.52, "c": 6.017}, "sites": [["Ni", "2a", 0.25, 0.25, 0.0754], ["Ni", "2b", 0.25, 0.75, 0.2979], ["Ni", "4e", 0.25, 0.0235, 0.2006], ["Ni", "4e", 0.25, 0.1049, 0.6334], ["Ni", "4e", 0.25, 0.6634, 0.6594], ["Ge", "4e", 0.25, 0.6256, 0.0378], ["B", "2a", 0.25, 0.25, 0.4568], ["B", "4e", 0.25, 0.5327, 0.5402]], "relaxed_in": "r²SCAN", "starting_structure": "a measured one from the Crystallography Open Database"}, "values": {"plasma_frequency_eV": 2.8, "rms_fermi_velocity_1e5_m_per_s": 3.54, "resistivity_times_mean_free_path_1e-16_ohm_m2": 23.5, "lowest_plasma_frequency_eV": 2.51, "highest_plasma_frequency_eV": 3.05, "resistivity_times_mean_free_path_along_best_axis_1e-16_ohm_m2": 19.7, "resistivity_times_mean_free_path_along_worst_axis_1e-16_ohm_m2": 29.1}, "ground_state": {"method": "r²SCAN", "program": "dft", "energy_above_hull_meV_per_atom": 0, "magnetic_order": "none"}, "notes_on_the_results": {"notes": ["The plasma frequency is 3.05 eV along a, 2.81 along c and 2.51 along b, with a root mean square of 2.80. On their own k-mesh, these sums have 0.24 states per eV and atom at the Fermi level.", "The resistivity times λ is 19.7 × 10⁻¹⁶ Ω m² along a, 23.4 along c and 29.1 along b, with a harmonic mean of 23.5."]}, "run_times": {"this_property": ["r²SCAN single point with band energies, 14 runs (26 atoms, 180 k-points): from 20 s (bands at 70 k-points) to 1.7 min (bands at 504 k-points) on 16 vCPUs (AMD EPYC), summing to 14 min.", "BoltzTraP2, band interpolation and Boltzmann transport, 5 runs (26 atoms): from 3 s (9 bands, 70 irreducible k-points) to 39 s (10 bands, 2,475 irreducible k-points) on 4 vCPUs (Intel Xeon), summing to 56 s.", "Together these used 3.8 vCPU-hours."]}}